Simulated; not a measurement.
{"material": "amorphous Ge₂₁In₂₀P₁₂Se₄₇", "family": "selector and phase-change alloys", "design": {"base": "Se", "second": "P", "second_percent": 12, "third": "In", "third_percent": 20, "fourth": "Ge", "fourth_percent": 21}, "nominal_atomic_percent": {"Ge": 21.0, "In": 20.0, "P": 12.0, "Se": 47.0}, "method": "One cell of this glass, which learned potentials quenched from the melt and DFT then relaxed. One cell's values scatter about the glass's. The melts were cooled under a load, which was chosen to bring six trial glasses near their measured densities. So fast a quench leaves more disorder than a real glass has, and the composition may really crystallise or unmix. VASP then calculated the cells in r²SCAN+rVV10 at one k-point, without spin. A cell counts as relaxed if no force is over 0.15 eV/Å. A learned potential proposes how the ions follow a strain or a field, and directions in which it slides are pinned. That can leave one cell's modulus a fifth too high. The moduli are Voigt's averages, an upper bound. Neighbours are counted within 0.4 Å of the sum of their covalent radii but not across four-membered rings, and their means are over the atoms. The mean bond length averages each kind of bond's median. The formation energy is from the elements' crystals and molecules, whose runs had their own cutoff and k-meshes, with no correction. The electrons' responses are plain r²SCAN's. The spectrum is of independent electrons on a finer mesh, with the empty bands raised by HSE06's shift. Tauc's line is fitted where α is 100,000 to 400,000 per cm. The index is at 1550 nm, from that spectrum alone. The index leaves out the defects' absorption, below the Tauc gap or under 0.25 eV in r²SCAN. A nearly gapless cell's index can be a fifth from the others'.", "check_against_measurements": {"summary": "Against measurements on chalcogenide films and glasses, this method's mean error, and its root-mean-square error in a change, were: density 3% low and 4% (32 cases, and 1 with no value); Young's modulus 14% low and 20% (32 cases); index 7% high and 11% (18 cases); dielectric constant κ 4% high and 24% (8 cases, and 2 with no value); Tauc gap 22% low and 29% (27 cases). Over amorphous materials of all sorts, they were 1% high and 2% for 50 bond lengths, and 1% high and 13% for 53 coordination numbers. Between like materials the Tauc gap did no better than predicting no change. There were too few cases to judge dielectric constant κ. No formation energy or thermal conductivity was compared.", "properties": {"density": {"bar": "met", "least_change_taken_as_resolved": "10%"}, "Young's modulus": {"bar": "missed, with an error in a change of 20%, against a bar of 13% and 44% for predicting no change", "least_change_taken_as_resolved": "22%"}, "refractive index": {"bar": "missed, with an error in a change of 11%, against a bar of 3.5% and 22% for predicting no change", "least_change_taken_as_resolved": "13%"}, "mean bond length": {"bar": "missed, with an error in a change of 2.7% among films, against a bar of 2% and 22% for predicting no change", "least_change_taken_as_resolved": "4%"}, "mean coordination number": {"bar": "missed, with an error in a change of 13% (15% among films), against a bar of 10% and 69% for predicting no change", "least_change_taken_as_resolved": "17%"}}, "failed": {"Tauc gap, between like materials": "an error in a change of 29%, against a bar of 9% and 24% for predicting no change"}}, "atoms_in_the_cell": {"Ge": 21, "In": 20, "P": 12, "Se": 47}, "density_g_per_cm3": 4.924, "youngs_modulus_gpa": 33.0, "mean_coordination": 3.26, "mean_bond_length_angstrom": 2.555, "formation_energy_ev_per_atom": -0.294, "bulk_modulus_gpa": 25.381, "shear_modulus_gpa": 12.857, "failures": [], "structure_from_the_learned_potential": {"cubic_cell_side_angstrom": 13.842, "positions_angstrom": {"Ge": [[7.365, 1.987, 12.301], [4.674, 8.418, 1.217], [8.042, 6.704, 6.49], [6.097, 1.556, 5.782], [9.524, 13.476, 8.957], [10.918, 1.172, 6.848], [11.442, 9.469, 5.231], [6.61, 12.246, 13.262], [2.09, 11.825, 11.868], [3.343, 9.142, 13.104], [13.183, 9.355, 13.332], [12.148, 6.736, 2.737], [9.163, 9.255, 1.91], [4.188, 1.558, 4.257], [2.15, 7.946, 4.289], [4.621, 0.724, 1.974], [10.654, 1.713, 3.087], [12.793, 1.302, 1.984], [1.87, 11.605, 2.033], [4.249, 10.728, 2.421], [2.521, 5.602, 8.889]], "In": [[5.802, 5.179, 5.662], [6.243, 5.996, 9.453], [8.59, 9.25, 9.552], [2.722, 1.315, 8.001], [5.931, 0.321, 9.247], [8.397, 7.293, 12.654], [13.624, 8.26, 10.484], [0.726, 3.866, 0.953], [7.229, 12.11, 3.971], [3.229, 12.031, 6.143], [12.858, 12.661, 9.337], [3.981, 5.58, 12.266], [8.598, 5.145, 3.288], [10.631, 5.619, 10.022], [13.437, 3.122, 9.04], [2.681, 0.536, 12.164], [11.319, 4.148, 13.43], [9.992, 12.195, 12.312], [13.591, 5.806, 6.596], [4.785, 4.544, 1.947]], "P": [[1.486, 10.467, 13.745], [0.725, 9.729, 3.228], [10.916, 12.245, 1.928], [11.186, 13.099, 5.311], [13.537, 10.793, 4.871], [10.262, 11.3, 6.225], [11.147, 10.182, 2.837], [5.764, 12.508, 1.848], [13.05, 12.814, 2.241], [9.827, 13.318, 3.562], [12.847, 9.059, 1.992], [13.266, 12.97, 4.436]], "Se": [[11.437, 10.754, 8.126], [7.262, 13.405, 6.286], [9.132, 4.666, 12.102], [5.353, 4.032, 10.805], [7.649, 3.278, 5.414], [10.471, 8.103, 10.978], [3.068, 3.708, 13.828], [8.147, 1.545, 9.753], [12.939, 1.983, 13.535], [11.608, 4.555, 7.642], [6.251, 6.297, 3.339], [5.115, 2.47, 7.802], [13.061, 5.943, 0.499], [8.453, 10.103, 13.676], [9.548, 7.007, 1.245], [5.327, 0.442, 11.868], [4.831, 10.562, 4.79], [2.5, 0.43, 0.924], [1.911, 2.216, 10.366], [0.409, 6.142, 4.11], [3.615, 3.858, 4.285], [12.898, 4.702, 11.098], [0.435, 2.663, 3.19], [3.83, 12.698, 8.641], [8.181, 11.701, 10.417], [12.428, 11.63, 12.924], [13.38, 0.801, 7.64], [11.181, 2.834, 5.057], [11.22, 0.28, 10.694], [4.508, 6.512, 7.53], [9.508, 3.254, 1.653], [4.252, 10.785, 11.643], [1.549, 3.875, 7.289], [2.811, 7.085, 2.026], [8.556, 0.053, 13.704], [1.083, 7.467, 8.007], [9.956, 6.37, 5.056], [8.23, 9.052, 7.069], [6.227, 2.344, 1.391], [1.004, 10.713, 6.648], [2.392, 7.471, 11.688], [2.347, 0.543, 5.371], [0.958, 11.052, 9.903], [8.489, 5.263, 8.446], [6.569, 8.15, 10.901], [5.855, 6.44, 0.081], [7.787, 9.537, 3.761]]}}, "structure_relaxed_by_dft": {"cubic_cell_side_angstrom": 13.866, "positions_angstrom": {"Ge": [[7.242, 2.114, 12.282], [5.04, 8.501, 1.318], [8.005, 6.783, 6.519], [6.116, 1.574, 5.736], [9.553, 13.494, 8.98], [10.998, 1.084, 6.904], [11.493, 9.489, 5.207], [6.648, 12.326, 13.251], [2.051, 11.828, 11.955], [3.537, 9.215, 13.259], [13.218, 9.558, 13.412], [12.181, 6.816, 2.771], [9.188, 9.298, 1.848], [4.232, 1.534, 4.187], [2.235, 7.936, 4.257], [4.659, 0.701, 1.918], [10.605, 1.692, 3.078], [12.735, 1.282, 1.959], [1.899, 11.771, 2.094], [4.209, 10.756, 2.322], [2.454, 5.676, 8.897]], "In": [[5.73, 5.185, 5.665], [6.125, 6.085, 9.423], [8.612, 9.247, 9.66], [2.631, 1.252, 7.92], [5.909, 0.329, 9.188], [8.362, 7.033, 12.632], [13.735, 7.719, 10.989], [0.712, 3.894, 0.968], [7.067, 12.039, 4.03], [3.235, 12.03, 6.125], [12.949, 12.575, 9.396], [4.056, 5.552, 12.262], [8.617, 5.271, 3.297], [10.732, 5.645, 9.988], [13.48, 3.062, 9.087], [2.652, 0.525, 12.175], [11.368, 4.18, 13.501], [10.02, 12.35, 12.361], [13.531, 5.798, 6.612], [4.813, 4.6, 1.91]], "P": [[1.558, 10.509, 0.004], [0.797, 9.793, 3.285], [10.865, 12.269, 1.984], [11.203, 13.058, 5.316], [13.57, 10.822, 4.896], [10.291, 11.26, 6.286], [11.178, 10.19, 2.833], [5.775, 12.51, 1.809], [12.999, 12.816, 2.203], [9.789, 13.305, 3.617], [12.942, 9.137, 2.031], [13.252, 12.99, 4.414]], "Se": [[11.427, 10.719, 8.199], [7.286, 13.448, 6.289], [9.298, 4.503, 11.979], [5.132, 3.997, 10.525], [7.651, 3.342, 5.45], [10.527, 8.081, 11.076], [3.048, 3.713, 13.837], [8.152, 1.552, 9.694], [12.949, 2.01, 13.546], [11.553, 4.447, 7.691], [6.242, 6.366, 3.365], [5.039, 2.457, 7.712], [13.098, 6.018, 0.49], [8.496, 10.195, 13.669], [9.573, 7.037, 1.208], [5.303, 0.445, 11.822], [4.789, 10.529, 4.733], [2.503, 0.418, 0.935], [1.955, 2.199, 10.329], [0.396, 6.173, 4.104], [3.601, 3.831, 4.238], [13.058, 4.726, 11.108], [0.334, 2.65, 3.194], [3.776, 12.703, 8.639], [8.189, 11.748, 10.458], [12.491, 11.878, 13.054], [13.499, 0.708, 7.681], [11.103, 2.754, 5.118], [11.295, 0.296, 10.661], [4.406, 6.643, 7.446], [9.526, 3.339, 1.677], [4.302, 10.953, 11.762], [1.512, 3.914, 7.293], [2.925, 7.222, 1.957], [8.538, 0.225, 13.677], [0.795, 7.479, 8.195], [9.991, 6.451, 5.124], [8.124, 9.132, 7.159], [6.233, 2.333, 1.37], [0.953, 10.816, 6.72], [2.784, 7.66, 11.526], [2.364, 0.51, 5.259], [0.905, 10.86, 10.084], [8.443, 5.394, 8.489], [6.556, 8.153, 11.015], [6.135, 5.872, 13.768], [7.882, 9.548, 3.772]]}}, "run_times": ["melt and quench on a learned NEP in LAMMPS, and an anneal on PET-MAD-S 1.6, 6 runs (100 atoms): 1,183 to 1,286 s each on 4 vCPUs (AMD EPYC).", "r²SCAN+rVV10 relaxation in VASP, 6 runs (100 atoms): 559 to 1,571 s each on 16 vCPUs (AMD EPYC, Intel Xeon).", "r²SCAN response to a field in VASP, 4 runs (100 atoms): 980 to 2,295 s each on 16 vCPUs (AMD EPYC, Intel Xeon).", "r²SCAN+rVV10 force constants in VASP, 3 runs (100 atoms): 618 to 935 s each on 16 vCPUs (AMD EPYC, Intel Xeon).", "r²SCAN+rVV10 elastic constants in VASP, 6 runs (100 atoms): 713 to 1,368 s each on 16 vCPUs (AMD EPYC, Intel Xeon).", "HSE06 levels in VASP, 4 runs (100 atoms): 134 to 216 s each on 16 vCPUs (AMD EPYC).", "r²SCAN optical spectrum in VASP, 4 runs (100 atoms): 541 to 644 s each on 16 vCPUs (AMD EPYC).", "r²SCAN+rVV10 force constants in VASP, with no result: 341 s on 16 vCPUs (AMD EPYC)."]}